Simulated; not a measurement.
{"formula": "Sm2O3", "space_group": "Ia-3", "property": "relaxed structure and formation energy", "method": {"name": "r²SCAN", "program": "our DFT code", "known_error": "On compounds of trivalent lanthanides with 4f in the core in our tests, it missed measured volumes by 1.5% and five formation enthalpies by 0.1 eV per atom on average. Its competing phases and elements may have used any of our builds. Put on one zero, their energies agreed within 0.13 meV per atom in nine of ten, but about one magnetic run in fifty ended in another state."}, "notes": ["A learned potential took the relaxation's first steps, and DFT finished it. No distortion of lower symmetry was looked for, except any that an order of spins or orbitals brings, so the crystal may be unstable against one.", "The hull is built from a list of measured and predicted phases of these elements, in the same method. Most of those were relaxed by a learned potential and then loosely by DFT, which in a few left the potential's cell as it was.", "A label such as Sm1 counts that element's sites, in the structure's order.", "Sm is calculated as trivalent, with its 4f electrons held in the core, so their moment and levels are left out. Its PAW file is pslibrary's, regenerated with an added f projector that was set by agreement with VASP.", "The gap in r²SCAN is usually too narrow, unless a real 4f level lies inside it."], "values": {"formation_energy_eV_per_atom": -3.723, "energy_above_hull_meV_per_atom": 0, "band_gap_eV": 4.28, "gap_is_direct": false, "least_direct_gap_eV": 4.32, "density_g_per_cm3": 7.09, "volume_Å3_per_atom": 16.34, "magnetic_order_without_4f_moments": "none", "dimensions_of_bonding": 3, "is_polar": false, "nearest_neighbours_Å": {"Sm–O": 2.32}, "neighbours": {"Sm1": "6 O at 2.35 Å [SmO₆ octahedron, angles 79 to 101°]", "Sm2": "6 O (2 at 2.32, 2 at 2.33 and 2 at 2.41 Å)", "O": "4 Sm at 2.32 to 2.41 Å"}, "shortest_distances_of_other_pairs_Å": {"Sm–Sm": 3.63}, "lowest_mixture_of_other_formulas": [{"formula": "Sm7O12", "space_group": "R-3", "share_of_atoms": 0.76, "formation_energy_eV_per_atom": -3.315, "structure_is_by_analogy": true}, {"formula": "SmO", "space_group": "Fm-3m", "share_of_atoms": 0.24, "formation_energy_eV_per_atom": -2.995, "structure_is_from": "the Materials Project"}], "energy_above_that_mixture_meV_per_atom": -485}, "measured": ["Measured at an unlisted temperature: a = 10.915 Å (Bommer, Zeitschrift für anorganische und allgemeine Chemie 241, 273, 1939; COD 1537836). Cells that old were often given in kX units, and so may be 0.2% too short. The relaxed volume is 0.5% larger. Only the cell is compared, since that entry's coordinates are uncertain.", "The measured enthalpy of formation is −3.787 eV per atom, at 298.15 K, taken here to be of the form with space group Ia-3 (quoted by Pan and Zhu, arXiv:2405.03515, 2024).", "The measured mean linear thermal expansion is 8.8 × 10⁻⁶/K, from 273 to 1,223 K (quoted by Sun et al., Journal of Advanced Ceramics, 2021).", "The measured highest Raman-active phonon that isn't an LO mode is 554 cm⁻¹, at room temperature, by Raman scattering, on a powder (Abrashev et al., Journal of Applied Physics, 2014).", "A measured enthalpy of formation is usually for about 298 K, and from the elements in their standard states. It includes zero-point motion and the heat that the compound and its elements take up from 0 K, which a calculated formation energy leaves out.", "Measured: band gap 5.0 eV (cubic).", "Measured: density 7.255 g/cm³ (cubic).", "Measured: density 7310 kg/m³ (cubic).", "Measured: formation enthalpy -1827 kJ/mol, or -3.787 eV/atom (powder, 298.15 K, calorimetry).", "Measured: formation enthalpy -3.7879 eV/atom (cubic C-type, 298.15 K).", "Measured: formation enthalpy -1827.4 kJ/mol (cubic, 298 K).", "Measured: volume 16.25 Å³/atom (diffraction)."], "structure": {"cell": {"a": 10.933}, "sites": [["Sm", "8a", 0, 0, 0], ["Sm", "24d", 0.2814, 0, 0.25], ["O", "48e", 0.0998, 0.1408, 0.6289]], "relaxed_in": "r²SCAN", "before_relaxation": {"source": "a calculated one from the Materials Project", "space_group": "Ia-3", "cell": {"a": 10.938}, "sites": [["Sm", "8a", 0, 0, 0], ["Sm", "24d", 0.2811, 0, 0.25], ["O", "48e", 0.0998, 0.141, 0.6287]]}}, "notes_on_the_results": {"notes": ["Through its 6 O, each Sm shares edges with 6 Sm, and corners with 6 Sm (Sm–O–Sm 123 to 125°).", "The formation energy is relative to rhombohedral Sm (with weak antiferromagnetic 5d moments in r²SCAN; another order or stacking of that metal may lie slightly lower) and O₂ molecules.", "Another structure of this formula, a measured one (COD 1530724) in space group C2/m, lies 13 meV per atom above the crystal.", "The relaxed crystal is itself among the listed phases, one from the Materials Project, and the Materials Project or the COD lists a sample in its space group.", "Formation energies here have false steps from one lanthanide to the next. In our tests against measurement, and relative to La₂O₃, the sesquioxides in plain r²SCAN are bound too weakly by 0.4 eV for each Pr, 0.25 for Nd and 0.1 for Sm, and too strongly for Tb to Tm. The steps are smaller in alloys. The energy above the hull mostly cancels these steps. These calculations overstate the lanthanides' contraction. In our r²SCAN tests against measured cells, insulators' volumes were typically 2% too large with Pr or Nd and 1 to 2% too small with Dy to Tm, against 0.5% too large with Y, La or Lu. Sm's empty 4f level may really lie below the conduction band, and narrow the gap.", "No moments survive from a start with parallel spins.", "The band gap is indirect, from a point near k = (0.5, 0, 0) to Γ. At their nearest, the two edges' k-points lie 0.29 Å⁻¹ apart. The least direct gap lies at Γ. Here k is in the reciprocal axes of the conventional cell."]}, "run_times": {"relaxation_and_ground_state": ["The learned potential PET-OMat, first guess at the structure, which DFT may not use (40 atoms): 9 s on 4 vCPUs (AMD EPYC).", "Our DFT code, r²SCAN single point, 2 runs (40 atoms): 10 s (4×4×4 k-mesh) and 11 s (3×3×3 k-mesh, spin-polarised) on 16 vCPUs (AMD EPYC).", "Our DFT code, r²SCAN relaxation (40 atoms, 3×3×3 k-mesh, 6 steps): 12 s on 16 vCPUs (AMD EPYC).", "Our DFT code, r²SCAN single point with band energies, 2 runs (40 atoms, 3×3×3 k-mesh): 12 s (bands at 12 k-points) and 16 s (bands at 26 k-points) on 16 vCPUs (AMD EPYC).", "Together these used 17 vCPU-minutes."]}}